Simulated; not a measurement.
{"formula": "Rb3LiV2Cl9", "space_group": "C2/m", "property": "altermagnetism and spin splitting", "method": {"name": "r²SCAN+U+rVV10 (U = 1 eV on V)", "program": "dft", "known_error": "Its classing of a given order agreed with a second analysis for all 137 antiferromagnets in our tests, so it is as sure as the calculated order and structure."}, "notes": ["The remaining notes are on the crystal's structure and ground state.", "r²SCAN+U+rVV10 can choose the wrong magnetic order, or give one to a crystal that really has none.", "With a U, an order of the d orbitals can distort a crystal far more than it really does."], "caution": "The crystal's structure or ground state is in some doubt; see the notes after the results.", "values": {"is_altermagnet": false, "largest_spin_moment_within_a_sphere_μB": 2.11}, "structure": {"cell": {"a": 12.13, "b": 6.944, "c": 8.565, "beta": 90.64}, "sites": [["Rb", "2a", 0, 0, 0], ["Rb", "4i", 0.3335, 0, 0.6577], ["Li", "2c", 0, 0, 0.5], ["V", "4i", 0.3333, 0, 0.1704], ["Cl", "2b", 0, 0.5, 0], ["Cl", "4e", 0.25, 0.25, 0], ["Cl", "4i", 0.1693, 0, 0.3266], ["Cl", "8j", 0.0851, 0.2546, 0.6735]], "relaxed_in": "r²SCAN+U+rVV10 (U = 1 eV on V)", "starting_structure": "a calculated one from the Alexandria database"}, "ground_state": {"method": "r²SCAN+U+rVV10", "program": "dft", "energy_above_hull_meV_per_atom": 28, "magnetic_order": "antiferromagnetic"}, "notes_on_the_results": {"notes": ["In the calculated order, spins are parallel out to 4.95 Å, and opposed in all of the V–V pairs at 5.01 Å and in none at 6.91 Å. The real crystal's pattern can be another.", "It isn't an altermagnet, since a translation takes one spin's atoms to the other's, which makes the two spins' bands the same at every k-point. None of the orders that were searched is one.", "The remaining notes are on the crystal's structure and ground state.", "The crystal's relaxation began in space group P-3m1 with 15 atoms in the primitive cell, and didn't keep that symmetry.", "The ground state's Fermi level lies about 0.1 eV below a gap of about 1.7 eV, with 2 holes between them for every 30 atoms.", "The crystal comes out as a metal with its U, which suits insulators: a U favours moments, and an order of charges or orbitals that would open a gap can be missed."]}}